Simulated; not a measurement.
{"formula": "SrRhSn2", "space_group": "Cmcm", "property": "relaxed structure and formation energy", "method": {"name": "r²SCAN", "program": "dft", "known_error": "On alloys and other crystals with few anions or none in our tests, it missed measured formation enthalpies by 0.05 eV per atom and volumes by 1.5% on average. Its competing phases and elements may have used one too. Put on one zero, their energies agreed within 0.13 meV per atom in nine of ten, but about one magnetic run in fifty ended in another state."}, "notes": ["A learned potential took the relaxation's first steps, and DFT finished it. No distortion of lower symmetry was looked for, except any that an order of spins or orbitals brings, so the crystal may be unstable against one.", "The values with spin–orbit coupling rest on a further run, with no atom moved. All the others leave it out.", "The hull is built from a list of measured and predicted phases of these elements, in the same method. Most of those were relaxed by a learned potential and then loosely by DFT, which in a few left the potential's cell as it was.", "In our tests the cohesive energies of 22 transition metals missed by 0.4 eV per atom on average, and a compound carries its elements' errors in proportion.", "The states at the Fermi level are averaged over about 0.1 eV.", "Our list of phases has no other structure of this formula, so none was compared.", "r²SCAN puts grey tin, the reference for Sn, about 0.1 eV per atom too far below white tin, the metal (against the real difference in Mehl et al., arXiv:2010.07168). So a metal's formation energy can be about 0.1 eV too high for each Sn atom, as our fit to measured intermetallics also finds, with a wide scatter. That changes its energy above the hull only where elemental Sn is a competing phase."], "structure": {"cell": {"a": 4.385, "b": 11.728, "c": 7.618}, "sites": [["Sr", "4c", 0, 0.058, 0.25], ["Rh", "4c", 0, 0.7856, 0.25], ["Sn", "8f", 0, 0.3422, 0.0507]], "relaxed_in": "r²SCAN", "before_relaxation": {"source": "a calculated one from the Alexandria database", "space_group": "Cmcm", "cell": {"a": 4.408, "b": 11.623, "c": 7.74}, "sites": [["Sr", "4c", 0, 0.0596, 0.25], ["Rh", "4c", 0, 0.7853, 0.25], ["Sn", "8f", 0, 0.3449, 0.0503]]}}, "values": {"formation_energy_eV_per_atom": -0.685, "energy_above_hull_meV_per_atom": 0, "cohesive_energy_eV_per_atom": 4.12, "band_gap_eV": 0.0, "states_at_fermi_level_per_eV_per_atom": 0.43, "unenhanced_sommerfeld_coefficient_mJ_per_K2_per_mol_of_atoms": 1.02, "density_g_per_cm3": 7.26, "volume_Å3_per_atom": 24.48, "magnetic_order": "none", "formation_energy_with_spin_orbit_eV_per_atom": -0.683, "band_gap_with_spin_orbit_eV": 0.0, "states_at_fermi_level_with_spin_orbit_per_eV_per_atom": 0.44, "dimensions_of_bonding": 3, "is_polar": false, "nearest_neighbours_Å": {"Rh–Sn": 2.74, "Sr–Rh": 3.19}, "neighbours": {"Sr": "3 Rh (1 at 3.19 and 2 at 3.45 Å), 10 Sn (4 at 3.38, 2 at 3.66 and 4 at 3.68 Å) and 2 Sr at 4.04 Å", "Rh": "6 Sn (2 at 2.74 and 4 at 2.75 Å) and 3 Sr (1 at 3.19 and 2 at 3.45 Å)", "Sn": "3 Rh (1 at 2.74 and 2 at 2.75 Å), 3 Sn (1 at 3.04 and 2 at 3.17 Å) and 5 Sr (2 at 3.38, 1 at 3.66 and 2 at 3.68 Å)"}, "lowest_mixture_of_other_formulas": [{"formula": "SrRh4Sn6", "space_group": "I-42m", "share_of_atoms": 0.458, "formation_energy_eV_per_atom": -0.594, "structure_is_from": "OQMD"}, {"formula": "SrSn", "space_group": "Cmcm", "share_of_atoms": 0.333, "formation_energy_eV_per_atom": -0.795, "structure_is_from": "the Materials Project"}, {"formula": "SrRh2Sn2", "space_group": "P4/nmm", "share_of_atoms": 0.208, "formation_energy_eV_per_atom": -0.679, "structure_is_from": "OQMD"}], "energy_above_that_mixture_meV_per_atom": -7}, "notes_on_the_results": {"notes": ["The formation energy is relative to fcc Sr (ferromagnetic in r²SCAN, unlike the real metal; the moments lower it by about 8 meV per atom), fcc Rh and grey Sn.", "The relaxed crystal is itself among the listed phases, one built by analogy with a form of CaRhSn₂.", "No lower state came from starting with parallel or opposed spins."]}, "run_times": {"relaxation_and_ground_state": ["The learned potential PET-MAD, first guess at the structure, which DFT may not use (8 atoms): 16 s on 4 vCPUs (AMD EPYC).", "r²SCAN single point, 7 runs (8 atoms): from 12 s (192 k-points, light settings) to 27 s (162 k-points, spin-polarised, light settings) on 4 vCPUs (AMD EPYC), summing to 2.1 min.", "r²SCAN single point, 4 runs (16 atoms, 96 k-points, spin-polarised, light settings): 13 to 19 s each on 16 vCPUs (AMD EPYC), summing to 60 s.", "r²SCAN relaxation, 2 runs (8 atoms, 5 steps): 11 s (240 k-points) and 11 s (540 k-points) on 16 vCPUs (AMD EPYC).", "r²SCAN single point with band energies (8 atoms, 240 k-points, bands at 208 k-points): 14 s on 16 vCPUs (AMD EPYC).", "r²SCAN single point with density of states (8 atoms, 108 k-points, 864-point k-mesh for the density of states): 11 s on 16 vCPUs (AMD EPYC).", "r²SCAN+SOC single point with density of states (8 atoms, 108 k-points, 864-point k-mesh for the density of states): 27 s on 16 vCPUs (AMD EPYC).", "Together these used 45 vCPU-minutes."]}}